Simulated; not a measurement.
{"formula": "Y6FeSn2", "space_group": "P-62m", "property": "relaxed structure and formation energy", "method": {"name": "r²SCAN", "program": "dft", "known_error": "On magnetic metals in our tests, it missed measured formation enthalpies by 0.08 eV per atom and volumes by 2% on average. Its competing phases and elements may have used any of our builds. Put on one zero, their energies agreed within 0.13 meV per atom in nine of ten, but about one magnetic run in fifty ended in another state."}, "notes": ["A learned potential took the relaxation's first steps, and DFT finished it. No distortion of lower symmetry was looked for, except any that an order of spins or orbitals brings, so the crystal may be unstable against one.", "The values with spin–orbit coupling rest on a further run, with no atom moved and the spins started along c. All the others leave it out.", "The hull is built from a list of measured and predicted phases of these elements, in the same method. Most of those were relaxed by a learned potential and then loosely by DFT, which in a few left the potential's cell as it was.", "In our tests the cohesive energies of 22 transition metals missed by 0.4 eV per atom on average, and a compound carries its elements' errors in proportion.", "The states at the Fermi level are averaged over about 0.1 eV.", "A label such as Y1 counts that element's sites, in the structure's order.", "The formation energy is relative to hcp Y (ferromagnetic in r²SCAN, unlike the real metal; the moments lower that metal by about 40 meV per Y atom), ferromagnetic bcc Fe and grey Sn.", "Our list of phases has no other structure of this formula, so none was compared.", "r²SCAN puts the magnetic metals Cr, Fe and Co too low in energy beside many of their compounds, so one that has been made can seem unstable, most of all where that element is among its competing phases. In our tests, the formation energies of CoSb, Co₂P, Zr₂Co, HfCo₂, FeGe, FeSi and Cr₃Si lay about 0.1 to 0.2 eV per atom above measured ones, but those of Pt's alloys with Cr or Fe (CrPt₃, FePt, FePt₃ and Fe₃Pt) lay about as far below. r²SCAN puts grey tin, the reference for Sn, about 0.1 eV per atom too far below white tin, the metal (against the real difference in Mehl et al., arXiv:2010.07168). So a metal's formation energy can be about 0.1 eV too high for each Sn atom, as our fit to measured intermetallics also finds, with a wide scatter. That changes its energy above the hull only where elemental Sn is a competing phase.", "r²SCAN can give a metal moments that are too large, or that the real one lacks, and can choose the wrong order."], "structure": {"cell": {"a": 8.199, "c": 4.329}, "sites": [["Y", "3f", 0.4074, 0, 0], ["Y", "3g", 0.7598, 0, 0.5], ["Fe", "1a", 0, 0, 0], ["Sn", "2d", "1/3", "2/3", 0.5]], "relaxed_in": "r²SCAN", "before_relaxation": {"source": "a calculated one from the Alexandria database", "space_group": "P-62m", "cell": {"a": 8.155, "c": 4.323}, "sites": [["Y", "3f", 0.4038, 0, 0], ["Y", "3g", 0.7612, 0, 0.5], ["Fe", "1a", 0, 0, 0], ["Sn", "2d", "1/3", "2/3", 0.5]]}}, "values": {"formation_energy_eV_per_atom": -0.474, "energy_above_hull_meV_per_atom": 42, "cohesive_energy_eV_per_atom": 4.46, "band_gap_eV": 0.0, "states_at_fermi_level_per_eV_per_atom": 0.32, "unenhanced_sommerfeld_coefficient_mJ_per_K2_per_mol_of_atoms": 0.75, "density_g_per_cm3": 5.45, "volume_Å3_per_atom": 28.01, "magnetic_order": "ferrimagnetic", "kind_of_order_is_decided_in_this_method": true, "net_moment_μB_per_formula_unit": 1.12, "formation_energy_with_spin_orbit_eV_per_atom": -0.475, "band_gap_with_spin_orbit_eV": 0.0, "states_at_fermi_level_with_spin_orbit_per_eV_per_atom": 0.33, "dimensions_of_bonding": 3, "is_polar": false, "nearest_neighbours_Å": {"Y–Fe": 2.93, "Y–Sn": 3.18}, "neighbours": {"Y1": "4 Sn at 3.30 Å, 1 Fe at 3.34 Å and 6 Y (2 at 3.61 and 4 at 3.63 Å)", "Y2": "2 Fe at 2.93 Å, 2 Sn at 3.18 Å and 8 Y (2 at 3.41, 2 at 3.61 and 4 at 3.63 Å)", "Fe": "9 Y (6 at 2.93 and 3 at 3.34 Å) [tricapped trigonal prism]", "Sn": "9 Y (3 at 3.18 and 6 at 3.30 Å)"}, "lowest_mixture_of_other_formulas": [{"formula": "Y5Sn3", "space_group": "P6_3/mcm", "share_of_atoms": 0.593, "formation_energy_eV_per_atom": -0.866, "structure_is_from": "the Materials Project"}, {"formula": "Y", "share_of_atoms": 0.267}, {"formula": "Y6Fe23", "space_group": "Fm-3m", "share_of_atoms": 0.14, "formation_energy_eV_per_atom": -0.017, "structure_is_from": "the Materials Project"}], "energy_above_that_mixture_meV_per_atom": 42}, "run_times": {"relaxation_and_ground_state": ["The learned potential PET-OMat, first guess at the structure, which DFT may not use (9 atoms): 8 s on 4 vCPUs (AMD EPYC).", "r²SCAN single point, 8 runs (9 atoms): from 11 s (225 k-points, light settings) to 42 s (432 k-points, spin-polarised) on 4 vCPUs (AMD EPYC), summing to 3.5 min.", "r²SCAN single point, 6 runs (spin-polarised): from 21 s (18 atoms, 5×5×5 k-mesh, light settings) to 1.7 min (36 atoms, 90 k-points) on 16 vCPUs (AMD EPYC), summing to 5.8 min.", "r²SCAN relaxation, 3 runs (spin-polarised): from 17 s (9 atoms, 225 k-points, 5 steps) to 72 s (36 atoms, 42 k-points, 4 steps) on 16 vCPUs (AMD EPYC), summing to 2.2 min.", "r²SCAN single point with band energies (9 atoms, 432 k-points, bands at 98 k-points, spin-polarised): 30 s on 16 vCPUs (AMD EPYC).", "r²SCAN single point with density of states (9 atoms, 112 k-points, 896-point k-mesh for the density of states, spin-polarised): 16 s on 16 vCPUs (AMD EPYC).", "r²SCAN+SOC single point with density of states (9 atoms, 112 k-points, 896-point k-mesh for the density of states): 37 s on 16 vCPUs (AMD EPYC).", "Together these used 2.7 vCPU-hours."]}}